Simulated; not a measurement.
{"material": "Hf0.75Zr0.25O2 with Gd on 6.25% of the cation sites and compensating vacancies on 1.56% of the O sites, stress-free", "series": ["Fluorite oxides with 2 Gd on cation sites and 1 anion vacancy, in a cell of 32 formula units, stress-free: the host changes", "Hf0.75Zr0.25O2 with 2 X on cation sites and 1 anion vacancy, in a cell of 32 formula units, stress-free: the element X changes", "Hf0.75Zr0.25O2 with 2n Gd on cation sites and n anion vacancies, in a cell of 32 formula units, stress-free: the number n changes"], "method": "Plane-wave PAW DFT in our DFT code, with static nuclei, in a neutral periodic cell of 32 formula units, Hf23Zr7Gd2O63. Structures were searched with the learned potential PET-MAD, which also proposed the steps, and relaxed on r²SCAN+rVV10's forces at the k-point (¼, ¼, ¼). Values in r²SCAN, PBEsol and LDA are each relaxed again in that functional, on its own lattice, and HSE06's are single points on the r²SCAN+rVV10 structures. Energies, gaps and charges are taken on four k-points that include Γ, after a search for lower electronic states, which also tries spin in the main method, and in the others if the gap is narrow. A gap is between the last filled and the first empty level there, a defect's included. The smooth cutoff is centred at 570 eV, or 510 eV in HSE06. The cell's edges are free and its angles held. The polar phase's long axis is a, its polar and spacer layers alternate along b, and its polar axis is c. Space groups are those of the pure oxides. The starting state was tested for a plateau by relaxing its atoms further, towards 0.001 eV/Å, and then its cell if they moved, and any fall of over 0.5 meV per formula unit was kept. The reversed states and any minimum on a route weren't tested so. The cations are in one fixed quasi-random arrangement. The 4f shell of Gd is held in the core. Coordinations are Hoppe's effective ones, with their weighted bond lengths. The dopants' and vacancies' sites aren't searched again in the reversed state, so it can differ in energy. Uniform reversal is a climbing elastic band on which the rows of anions along c are held in step, as is the ions' net shift along a and b. The atoms are otherwise free. A barrier is its top over the starting state. That top wasn't tested for a second unstable direction, so a lower way may lie beside it. The polarisation is half the charge that a reversal moves along c, by Berry phases. Those phases, and the images' and the reversed state's energies, are at (¼, ¼, ¼). The steepest slope is the field along c at which the band's own path would run downhill throughout. Nothing is relaxed in a field, so it only estimates the intrinsic coercive field. Real films switch by nuclei and moving walls, at lower fields. The free path holds no atoms, and its barrier depends on the cell's size. It was searched with PET-MAD, on which its way between the saddles rests. The other methods have only the saddle that is highest in the main one.", "known_errors": ["The checks against measurements give mean differences, for r²SCAN+rVV10 unless another method is named. Our marks were set beforehand. A value's is in brackets, and changes between compositions or stresses have to be within 50% of their size, with 80% going the right way.", "The polarisation by the tetragonal route, against spontaneous ones inferred from Y-doped HfO2 films: 12% off on 3 values (mark 20%). This met our marks.", "That polarisation, against √3 times the remanent one of (111) HfO2 films with Ce, Y or Zr: 2.1 times as large on 5 values (mark 20%); the changes are 46% off; 2 of 2 go the right way. This missed our marks. A remanent value counts only the part of a film that is polar and switches.", "The steepest slope of a uniform reversal's energy against its polarisation, on the route where it's least, against the coercive fields along c of (111) HfO2 films with Ce, Y or Zr: 7.7 times as large on 5 values (mark 50%). This missed our marks. Films switch by nuclei and moving walls.", "Barriers have no measured values. Other dopants weren't checked, nor the effects of vacancies or strain.", "VASP's r²SCAN+rVV10 differs by 4% on 22 barriers (of 74 meV per formula unit on average).", "In undoped crystals, on 24 barriers (of 106 meV per formula unit on average), the differences from the RPA are 5% for r²SCAN+rVV10, 7% for r²SCAN, 5% for PBEsol, 9% for LDA and 12% for HSE06.", "The free path is searched twice, the second time harder, and the lower sound one is kept. ", "Our DFT code warns that the Berry phases' mesh is coarse, but 2×2×4 k-points changed 15 polarisations by 0.3% at most.", "Another quasi-random arrangement of the dopants changed 48 uniform barriers by 11% on average, and 37 meV per formula unit at most."], "starting_state": {"r²SCAN+rVV10": {"a_b_c_A": [5.26, 5.046, 5.085], "volume_per_cation_site_A3": 33.74, "by_element": {"Gd": {"coordination": 6.4, "bond_A": 2.292, "bader_charge_e": 2.2}, "Hf": {"coordination": 6.7, "bond_A": 2.13, "bader_charge_e": 2.73}, "Zr": {"coordination": 6.6, "bond_A": 2.142, "bader_charge_e": 2.69}, "O": {"coordination": 3.4, "bond_A": 2.137, "bader_charge_e": -1.36}}, "mean_anion_shifts_from_fluorite_A": {"tetragonal_along_a": 0.345, "polar_along_c": 0.275, "antipolar_along_c": 0.273}}, "gap_eV": {"r²SCAN+rVV10": 3.83, "HSE06": 4.93}}, "uniform_reversal": {"by the tetragonal structure": {"motion": "The threefold oxygens go back through their fluorite sites, and the same layers end polar.", "barrier_meV_per_formula_unit": {"r²SCAN+rVV10": 59.6, "r²SCAN": 59.0, "PBEsol": 55.4, "LDA": 50.2, "HSE06": 56.1}, "polarisation_uC_per_cm2": {"r²SCAN+rVV10": 49.0, "r²SCAN": 47.3, "PBEsol": 49.4, "LDA": 51.4}, "steepest_slope_as_a_field_there_and_back_MV_per_cm": {"r²SCAN+rVV10": [13.8, 9.8], "r²SCAN": [13.5, 9.7], "PBEsol": [13.5, 9.5], "LDA": [11.5, 8.8]}, "reversed_state's_energy_meV_per_formula_unit": {"r²SCAN+rVV10": 23.0, "r²SCAN": 22.4, "PBEsol": 20.4, "LDA": 20.4}, "r²SCAN+rVV10": {"tetragonal_minimum": "a distorted one, in which only 50% of the Hf and Zr that could have eight bonds keep them", "anions'_mean_travel_against_the_cations_A": 0.537, "effective_charge_of_an_anion_over_that_travel_e": -1.95, "images": {"charge_switched_uC_per_cm2": [0.0, 6.3, 12.8, 20.2, 28.2, 36.2, 42.3, 50.6, 60.4, 69.0, 81.3, 90.6, 98.1], "energy_meV_per_formula_unit": [0.0, 8.4, 27.0, 43.6, 50.0, 45.2, 40.3, 45.8, 55.4, 59.5, 49.7, 31.2, 23.0], "largest_force_left_eV_per_A": 0.07}}, "top": {"r²SCAN+rVV10": {"a_b_c_A": [5.214, 5.087, 5.09], "volume_per_cation_site_A3": 33.75, "by_element": {"Gd": {"coordination": 6.9, "bond_A": 2.303, "bader_charge_e": 2.2}, "Hf": {"coordination": 6.4, "bond_A": 2.125, "bader_charge_e": 2.73}, "Zr": {"coordination": 6.4, "bond_A": 2.145, "bader_charge_e": 2.7}, "O": {"coordination": 3.3, "bond_A": 2.137, "bader_charge_e": -1.37}}, "mean_anion_shifts_from_fluorite_A": {"tetragonal_along_a": 0.279, "polar_along_c": -0.098, "antipolar_along_c": -0.082}}, "gap_eV": {"r²SCAN+rVV10": 4.36, "HSE06": 5.48}}}, "with the layers changing roles": {"motion": "The spacer layers turn polar as the polar ones turn into spacers. Halfway is the Pbcn structure, or the tetragonal one where the antipolar shift vanishes.", "barrier_meV_per_formula_unit": {"r²SCAN+rVV10": 58.6, "r²SCAN": 57.6, "PBEsol": 54.4, "LDA": 51.0, "HSE06": 54.7}, "polarisation_uC_per_cm2": {"r²SCAN+rVV10": 49.5, "r²SCAN": 46.6, "PBEsol": 48.9, "LDA": 51.1}, "steepest_slope_as_a_field_there_and_back_MV_per_cm": {"r²SCAN+rVV10": [12.2, 9.3], "r²SCAN": [12.5, 9.4], "PBEsol": [11.9, 9.0], "LDA": [11.5, 8.7]}, "reversed_state's_energy_meV_per_formula_unit": {"r²SCAN+rVV10": 19.9, "r²SCAN": 19.0, "PBEsol": 19.4, "LDA": 21.0}, "antipolar_shift_near_halfway_A": {"r²SCAN+rVV10": 0.03, "r²SCAN": 0.03, "PBEsol": 0.02, "LDA": 0.02}, "r²SCAN+rVV10": {"anions'_mean_travel_against_the_cations_A": 0.543, "effective_charge_of_an_anion_over_that_travel_e": -1.95, "images": {"charge_switched_uC_per_cm2": [0.0, 5.6, 11.3, 17.4, 24.2, 33.8, 40.5, 49.9, 59.6, 66.5, 75.0, 81.5, 87.6, 93.3, 98.9], "energy_meV_per_formula_unit": [0.0, 5.3, 18.2, 33.6, 46.1, 52.5, 52.0, 51.3, 56.5, 58.6, 54.4, 45.0, 33.3, 23.7, 19.9], "largest_force_left_eV_per_A": 0.08}}, "top": {"r²SCAN+rVV10": {"a_b_c_A": [5.215, 5.085, 5.086], "volume_per_cation_site_A3": 33.72, "by_element": {"Gd": {"coordination": 7.0, "bond_A": 2.305, "bader_charge_e": 2.2}, "Hf": {"coordination": 6.4, "bond_A": 2.128, "bader_charge_e": 2.73}, "Zr": {"coordination": 6.4, "bond_A": 2.141, "bader_charge_e": 2.69}, "O": {"coordination": 3.3, "bond_A": 2.138, "bader_charge_e": -1.37}}, "mean_anion_shifts_from_fluorite_A": {"tetragonal_along_a": 0.276, "polar_along_c": -0.082, "antipolar_along_c": 0.086}}, "gap_eV": {"r²SCAN+rVV10": 4.23, "HSE06": 5.35}}}, "across the cation planes": {"motion": "The threefold oxygens go on through a plane of cations, by the Pbcm structure. That moves charge the opposite way to the other two routes.", "barrier_meV_per_formula_unit": {"r²SCAN+rVV10": 151.1, "r²SCAN": 162.6, "PBEsol": 152.5, "LDA": 150.1, "HSE06": 179.9}, "polarisation_uC_per_cm2": {"r²SCAN+rVV10": 66.4, "r²SCAN": 67.7, "PBEsol": 66.5, "LDA": 66.4}, "steepest_slope_as_a_field_there_and_back_MV_per_cm": {"r²SCAN+rVV10": [17.9, 16.9], "r²SCAN": [18.6, 17.9], "PBEsol": [18.2, 17.4], "LDA": [18.7, 17.6]}, "reversed_state's_energy_meV_per_formula_unit": {"r²SCAN+rVV10": 2.8, "r²SCAN": 3.0, "PBEsol": 2.7, "LDA": 2.3}, "r²SCAN+rVV10": {"anions'_mean_travel_against_the_cations_A": 0.7, "effective_charge_of_an_anion_over_that_travel_e": -2.03, "images": {"charge_switched_uC_per_cm2": [0.0, 7.6, 17.4, 30.4, 47.1, 66.3, 84.9, 101.4, 115.1, 125.4, 132.9], "energy_meV_per_formula_unit": [0.0, 9.5, 43.5, 88.0, 131.5, 151.0, 133.5, 89.3, 41.0, 11.3, 2.8], "largest_force_left_eV_per_A": 0.06}}, "top": {"r²SCAN+rVV10": {"a_b_c_A": [5.29, 4.993, 5.001], "volume_per_cation_site_A3": 33.02, "by_element": {"Gd": {"coordination": 6.5, "bond_A": 2.317, "bader_charge_e": 2.19}, "Hf": {"coordination": 6.2, "bond_A": 2.112, "bader_charge_e": 2.71}, "Zr": {"coordination": 6.1, "bond_A": 2.128, "bader_charge_e": 2.67}, "O": {"coordination": 3.1, "bond_A": 2.111, "bader_charge_e": -1.36}}, "mean_anion_shifts_from_fluorite_A": {"tetragonal_along_a": 0.356, "polar_along_c": 0.615, "antipolar_along_c": 0.615}}, "gap_eV": {"r²SCAN+rVV10": 3.82, "HSE06": 4.86}}}}, "easiest_uniform_route": {"r²SCAN+rVV10": "with the layers changing roles or by the tetragonal structure (within 2 meV)", "r²SCAN": "with the layers changing roles or by the tetragonal structure (within 2 meV)", "PBEsol": "with the layers changing roles or by the tetragonal structure (within 2 meV)", "LDA": "by the tetragonal structure or with the layers changing roles (within 2 meV)", "HSE06": "with the layers changing roles or by the tetragonal structure (within 2 meV)"}, "lowest_free_path_found": {"search": "PET-MAD relaxed 14 paths, towards 3 reversed states. The one that was kept, by its r²SCAN+rVV10 top, began as the route across the cation planes, taken by single rows of oxygen. It has 7 high summits in PET-MAD, of which r²SCAN+rVV10 refined 2.", "barrier_meV_per_formula_unit": {"r²SCAN+rVV10": 47.0, "r²SCAN": 52.3, "PBEsol": 47.8, "LDA": 46.4, "HSE06": 59.4}, "PET-MAD": {"deepest_well_on_the_way_under_both_polar_states_meV_per_formula_unit": 11}, "r²SCAN+rVV10": {"barrier_eV_per_cell": 1.5, "barrier_over_the_lowest_uniform_one": 0.8, "rows_of_oxygen_at_the_top": {"under a fifth of the way": 4, "on their way": 4, "over four fifths of the way": 0}}, "top": {"r²SCAN+rVV10": {"a_b_c_A": [5.253, 5.015, 5.073], "volume_per_cation_site_A3": 33.41, "by_element": {"Gd": {"coordination": 6.2, "bond_A": 2.295, "bader_charge_e": 2.19}, "Hf": {"coordination": 6.6, "bond_A": 2.126, "bader_charge_e": 2.72}, "Zr": {"coordination": 6.6, "bond_A": 2.149, "bader_charge_e": 2.68}, "O": {"coordination": 3.3, "bond_A": 2.133, "bader_charge_e": -1.36}}, "mean_anion_shifts_from_fluorite_A": {"tetragonal_along_a": 0.35, "polar_along_c": 0.474, "antipolar_along_c": 0.477}}, "gap_eV": {"r²SCAN+rVV10": 3.97, "HSE06": 5.06}}}, "changes": {"from": "Hf0.75Zr0.25O2, stress-free", "the barrier to uniform reversal by the tetragonal structure, in meV per formula unit": {"r²SCAN+rVV10": -13.8, "r²SCAN": -13.5, "PBEsol": -13.7, "LDA": -17.1, "HSE06": -13.6, "methods_agree_on_the_sign": "yes"}, "the barrier to uniform reversal with the layers changing roles, in meV per formula unit": "Not compared, as the two cases' bands pass by different structures halfway.", "the barrier to uniform reversal across the cation planes, in meV per formula unit": {"r²SCAN+rVV10": -6.7, "r²SCAN": -9.0, "PBEsol": -8.8, "LDA": -7.0, "HSE06": -10.8, "methods_agree_on_the_sign": "yes"}, "the barrier on the lowest free path found, in meV per formula unit": {"r²SCAN+rVV10": -11.7, "r²SCAN": -11.0, "PBEsol": -10.3, "LDA": -11.3, "methods_agree_on_the_sign": "yes"}, "the polarisation that reverses by the tetragonal structure, in μC/cm²": {"r²SCAN+rVV10": -4.8, "r²SCAN": -4.8, "PBEsol": -5.0, "LDA": -5.3, "methods_agree_on_the_sign": "yes"}, "the polarisation that reverses across the cation planes, in μC/cm²": {"r²SCAN+rVV10": -1.4, "r²SCAN": -1.2, "PBEsol": -0.8, "LDA": -0.7, "methods_agree_on_the_sign": "yes"}}, "r²SCAN+rVV10_structure_at_the_top_with_the_layers_changing_roles": {"cell_A": [[10.43, 0.0, 0.0], [0.0, 10.171, 0.0], [0.0, 0.0, 10.171]], "fractional_positions": {"Gd": "0.9984 0.9948 0.0240; 0.2433 0.5025 0.2739", "Hf": "0.0069 0.9975 0.5236; 0.9975 0.2570 0.7728; 0.0113 0.4919 0.5232; 0.9888 0.7503 0.2744; 0.2445 0.9953 0.7722; 0.2369 0.2339 0.0055; 0.2637 0.2553 0.5252; 0.2443 0.5020 0.7768; 0.2621 0.7549 0.5262; 0.5001 0.0116 0.0264; 0.5042 0.2459 0.2791; 0.4944 0.2613 0.7818; 0.5081 0.5194 0.0114; 0.5073 0.4995 0.5246; 0.4979 0.7550 0.2769; 0.4915 0.7622 0.7777; 0.7427 0.0012 0.2718; 0.7467 0.9925 0.7746; 0.7553 0.2463 0.0148; 0.7602 0.2521 0.5259; 0.7481 0.4976 0.7698; 0.7558 0.7507 0.0162; 0.7594 0.7529 0.5225", "Zr": "0.9916 0.2503 0.2750; 0.0015 0.5013 0.0204; 0.9978 0.7498 0.7680; 0.2402 0.9966 0.2810; 0.2532 0.7586 0.0301; 0.5100 0.9990 0.5284; 0.7378 0.5018 0.2709", "O": "0.1546 0.1140 0.1365; 0.0860 0.1079 0.3762; 0.1691 0.1115 0.6240; 0.1094 0.1279 0.8791; 0.1035 0.3621 0.1408; 0.1407 0.3595 0.4075; 0.1087 0.3718 0.6523; 0.1439 0.3741 0.8949; 0.1478 0.6147 0.1156; 0.0874 0.6158 0.3839; 0.1641 0.6167 0.6313; 0.0928 0.6112 0.8729; 0.1092 0.8586 0.1570; 0.1485 0.8689 0.4053; 0.1054 0.8729 0.6492; 0.1474 0.8666 0.8922; 0.3978 0.1706 0.1252; 0.3448 0.1373 0.3834; 0.4200 0.1432 0.6349; 0.3514 0.1305 0.8794; 0.4011 0.3800 0.3906; 0.3572 0.3876 0.6486; 0.3892 0.3820 0.9135; 0.4001 0.6339 0.1358; 0.3501 0.6470 0.3901; 0.4163 0.6394 0.6361; 0.3508 0.6355 0.8854; 0.3531 0.8944 0.1457; 0.4001 0.8865 0.3989; 0.3581 0.8838 0.6509; 0.3947 0.8863 0.9005; 0.6441 0.1328 0.1418; 0.5955 0.1087 0.3851; 0.6691 0.1089 0.6313; 0.6005 0.1318 0.8900; 0.5634 0.3918 0.1518; 0.6503 0.3620 0.3923; 0.6052 0.3645 0.6447; 0.6426 0.3829 0.8975; 0.6490 0.6302 0.1344; 0.5894 0.6123 0.3819; 0.6653 0.6069 0.6256; 0.6053 0.6341 0.8813; 0.5941 0.8874 0.1520; 0.6496 0.8645 0.3951; 0.6080 0.8645 0.6495; 0.6397 0.8840 0.9044; 0.8873 0.1403 0.1411; 0.8407 0.1331 0.3879; 0.9188 0.1421 0.6300; 0.8489 0.1270 0.8818; 0.8364 0.3844 0.1419; 0.8960 0.3833 0.3983; 0.8585 0.3824 0.6496; 0.8940 0.3696 0.8991; 0.9015 0.6357 0.1315; 0.8359 0.6390 0.3766; 0.9116 0.6366 0.6259; 0.8482 0.6202 0.8875; 0.8436 0.8745 0.1519; 0.8986 0.8805 0.3991; 0.8556 0.8855 0.6440; 0.8841 0.8638 0.8892"}}, "run_times": ["tighter r²SCAN+rVV10 relaxations of the phases in our DFT code, 15 runs (95 atoms): 57 to 298 s each on 8 vCPUs (AMD EPYC 9755, Intel Xeon 6975P-C).", "one route's r²SCAN+rVV10 relaxations and elastic bands in our DFT code, with starts and steps from PET-MAD, 4 runs (95 atoms): 950 to 4,032 s each on 8 vCPUs (AMD EPYC 9755).", "a search for paths with PET-MAD, and its r²SCAN+rVV10 saddles in our DFT code, 2 runs (95 atoms): 1,292 to 1,540 s each on 16 vCPUs (AMD EPYC 9755, Intel Xeon 6975P-C).", "r²SCAN+rVV10 single points in our DFT code, with a search for lower electronic states and Bader charges (95 atoms): 2,326 s on 8 vCPUs (AMD EPYC 9755).", "the phases, bands and saddle relaxed again in r²SCAN, in our DFT code, with steps from PET-MAD (95 atoms): 2,930 s on 8 vCPUs (AMD EPYC 9755).", "tighter r²SCAN relaxations of the phases in our DFT code (95 atoms): 390 s on 8 vCPUs (AMD EPYC 9755).", "r²SCAN single points in our DFT code, with a search for lower electronic states (95 atoms): 1,346 s on 8 vCPUs (AMD EPYC 9755).", "the phases, bands and saddle relaxed again in PBEsol, in our DFT code, with steps from PET-MAD (95 atoms): 1,801 s on 8 vCPUs (AMD EPYC 9755).", "tighter PBEsol relaxations of the phases in our DFT code (95 atoms): 330 s on 8 vCPUs (AMD EPYC 9755).", "PBEsol single points in our DFT code, with a search for lower electronic states (95 atoms): 572 s on 8 vCPUs (AMD EPYC 9755).", "the phases, bands and saddle relaxed again in LDA, in our DFT code, with steps from PET-MAD (95 atoms): 2,512 s on 8 vCPUs (AMD EPYC 9755).", "tighter LDA relaxations of the phases in our DFT code (95 atoms): 263 s on 8 vCPUs (AMD EPYC 9755).", "LDA single points in our DFT code, with a search for lower electronic states (95 atoms): 497 s on 8 vCPUs (AMD EPYC 9755).", "HSE06 single points in our DFT code, with a search for lower electronic states (95 atoms): 83 s on one H100.", "r²SCAN+rVV10 single points in our DFT code, with a search for lower electronic states and Berry phases (95 atoms): 2,689 s on 8 vCPUs (AMD EPYC 9755).", "r²SCAN single points in our DFT code, with a search for lower electronic states and Berry phases (95 atoms): 2,522 s on 8 vCPUs (AMD EPYC 9755).", "PBEsol single points in our DFT code, with a search for lower electronic states and Berry phases (95 atoms): 1,617 s on 8 vCPUs (AMD EPYC 9755).", "LDA single points in our DFT code, with a search for lower electronic states and Berry phases (95 atoms): 2,079 s on 8 vCPUs (AMD EPYC 9755).", "r²SCAN+rVV10 single points in our DFT code, with a search for lower electronic states, 2 runs (95 atoms): 345 to 458 s each on 8 vCPUs (AMD EPYC 9755)."]}